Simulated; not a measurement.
{"formula": "La2NiO4", "space_group": "I4/mmm", "property": "orbital make-up of the electronic states", "method": {"name": "r²SCAN+U (U = 2.4 eV on Ni), with Löwdin's projections of the states", "program": "our DFT code", "known_error": "In our tests on eleven compounds of Cr to Ni, VASP's U, which acts on other orbitals than our DFT code's, gave the d states 1 to 9 points more of the valence edge, in one made the lowest empty state another band's, and moved the d states' centre up by up to 0.4 eV and the anion's p down by up to 0.6 in the five where those were compared, while another choice of orbitals often changes a share by 10 to 60% of itself."}, "notes": ["Our DFT code projects the states on free atoms' orbitals, made orthogonal by Löwdin's method, and our own script averages over energy, so counts and shares are approximate.", "A shell's centre is the mean energy of the middle 80% of its filled states, over all its element's atoms, and its marks are the means around their 10% and 90% points. Its count includes its share of the bonds, so a formally empty shell has one too.", "What a shell has below the lowest energy that is counted, as in the 2s bands of N, O and F, is left out, so its count can be short.", "Energies are from the valence-band top, and states are counted down to −12 eV. A shell may have gaps between its marks, so its centre is a mean and needn't be a level. Weight in a distant band can pull a mark far out, and the centre too.", "The U lowers the filled states of the shell that it acts on and raises the empty ones, so these figures depend on its size.", "The shares of the highest filled and the lowest empty state are means over any states that are degenerate with them. Those within 0.3 eV can differ, since a flatter band nearby can outweigh that state.", "The rest of the states lies in shells that aren't named, such as most elements' outer s, or in no orbital, as between the atoms. Most metals' empty p shells aren't projected on, so their neighbours' counts and shares take in part of that weight.", "The d shell of La is wide enough to take in part of the neighbours' states, so its weight in the filled states can be too high.", "The f shell of La is empty in the free atom, so its count is mixed in from other states, and its weight in the filled states depends much on the projection.", "r²SCAN puts the empty f levels of La too low, so their share of the lowest empty states can be too high.", "The remaining notes are on the crystal's structure and ground state.", "A measured crystal that otherwise matches it is reported with a distortion to a lower symmetry, which the calculated one lacks.", "A real form can lie above another if it is made at high pressure or temperature. DFT can also misrank two forms, as r²SCAN puts rutile above anatase, and hcp Co above bcc.", "In our tests on oxides of divalent Mn or Ni, the gap in r²SCAN with a U was mostly too narrow, by up to 1.8 eV.", "r²SCAN+U can choose the wrong magnetic order, or give one to a crystal that really has none."], "caution": "The crystal's structure or ground state is in some doubt; see the notes after the results.", "structure": {"cell": {"a": 3.887, "c": 12.509}, "sites": [["La", "4e", 0, 0, 0.3637], ["Ni", "2a", 0, 0, 0], ["O", "4c", 0, 0.5, 0], ["O", "4e", 0, 0, 0.1776]], "relaxed_in": "r²SCAN+U (U = 2.4 eV on Ni)", "starting_structure": "a calculated one from the Materials Project"}, "values": {"filled_shells": {"La 5d": {"electrons_per_atom": 1.2, "centre_eV": -3.41, "lower_mark_eV": -5.0, "upper_mark_eV": -1.8}, "La 4f": {"electrons_per_atom": 0.2, "centre_eV": -2.53, "lower_mark_eV": -4.5, "upper_mark_eV": -1.2}, "Ni 3d": {"electrons_per_atom": 8.2, "centre_eV": -2.86, "lower_mark_eV": -5.4, "upper_mark_eV": -0.8}, "O 2p": {"electrons_per_atom": 4.9, "centre_eV": -2.95, "lower_mark_eV": -5.1, "upper_mark_eV": -1.2}}, "shares_within_0.3_eV_of_the_valence_band_top_percent": {"O 2p": 59, "Ni 3d": 36, "La 4f": 1, "the rest": 4}, "shares_within_0.3_eV_of_the_conduction_band_bottom_percent": {"La 5d": 77, "La 4f": 16, "O 2p": 1, "the rest": 5}, "shares_of_the_highest_filled_state_percent": {"O 2p": 64, "Ni 3d": 33, "La 4f": 1, "the rest": 3}, "shares_of_the_lowest_empty_state_percent": {"La 5d": 82, "La 4f": 13, "the rest": 5}}, "ground_state": {"method": "r²SCAN+U", "program": "our DFT code", "energy_above_hull_meV_per_atom": 16, "magnetic_order": "antiferromagnetic"}, "notes_on_the_results": {"notes": ["The remaining notes are on the crystal's structure and ground state.", "Another structure of this formula, a measured one (COD 1006044) in space group Cmce, lies 6 meV per atom below the crystal."]}, "run_times": {"this_property": ["Our DFT code, r²SCAN+U single point with density of states (14 atoms, 5×5×5 k-mesh, 1,210-point k-mesh for the density of states, spin-polarised): 77 s on 16 vCPUs (AMD EPYC)."]}}